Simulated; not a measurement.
{"formula": "Rb2PaI6", "space_group": "Fm-3m", "property": "refractive index and optical absorption", "method": {"name": "r²SCAN+rVV10 by independent particles, moved to HSE06's gap, without excitons, local fields, phonons or spin–orbit coupling", "program": "dft", "known_error": "We have no test on magnets, and in our tests on 54 other crystals with direct gaps over 1.2 eV, it missed the refractive index measured below the gap by 3% on average."}, "notes": ["Spin–orbit coupling, which is left out, splits a partly filled f shell, and may change the gap and this spectrum markedly.", "The onsets share the error of HSE06's gap. We have no test on such magnets, and in our tests on four magnetic dioxides of actinides HSE06 missed the measured gap by 0.3 eV on average.", "The remaining notes are on the crystal's structure and ground state.", "Few compounds of Pa have been made, so a missing competing phase is likelier than usual.", "A partly filled 5f shell has several states in r²SCAN, and a calculation can end in one that is up to 0.1 eV per atom above the lowest, with another gap and another ranking of the magnetic orders.", "r²SCAN puts the filled 5f levels of protactinium too high and the empty ones too low, so the real gap may be much wider than r²SCAN's, as it was by 1.5 to 2 eV in our tests of three dioxides.", "With spin–orbit coupling a gap in r²SCAN+rVV10 is usually too narrow, so it needn't be nearer the real one than the gap without.", "r²SCAN+rVV10 can choose the wrong magnetic order, or give one to a crystal that really has none."], "caution": "Some of these results are doubtful; see the notes after them.", "structure": {"cell": {"a": 11.785}, "sites": [["Rb", "8c", 0.25, 0.25, 0.25], ["Pa", "4a", 0, 0, 0], ["I", "24e", 0.2558, 0, 0]], "relaxed_in": "r²SCAN+rVV10", "starting_structure": "a calculated one from the Alexandria database"}, "values": {"refractive_index_at_long_wavelengths": 1.86, "electronic_permittivity": 3.45, "refractive_index_at_589_nm": 1.9, "abbe_number": 27, "onset_of_direct_absorption_at_1_per_μm_eV": 4.19, "onset_above_band_gap_eV": 0.98, "onset_of_direct_absorption_at_10_per_μm_eV": 5.17, "direct_absorption_at_589_nm_per_μm": 0, "efficiency_of_an_ideal_solar_cell_0.5_μm_thick_by_direct_absorption_percent": 0.1}, "ground_state": {"method": "r²SCAN+rVV10", "program": "dft", "energy_above_hull_meV_per_atom": 24, "magnetic_order": "antiferromagnetic"}, "notes_on_the_results": {"notes": ["Every transition is moved up by 2.07 eV, which makes the least direct gap 3.21 eV, as in HSE06. That is also its band gap.", "The transition across r²SCAN+rVV10's least direct gap is forbidden or nearly so: its Kane energy 2|p|²/m is under 0.01 eV. No transition at that point up to 3.0 eV higher has a mean Kane energy of 1 eV.", "Direct absorption that is under 1 per μm, but can still matter in a thick piece, begins at the least direct gap of 3.21 eV.", "The polarisations' onsets lie close together: their spread, from where one reaches 1 per μm to where all do, is 0.04 eV.", "Up to 10 eV, the mean ε₂, smoothed by 0.1 eV, has peaks of 0.21 at 4.3 eV, 4.3 at 6.5 eV and 7.9 at 9.4 eV.", "The shift exceeds the gap that it corrects, so the strength of the absorption near the edge is uncertain. Where that absorption is strong, the index is uncertain too, even at long wavelengths. In a magnet one shift for all transitions is crude, and those within an ion's own shell, which colour many such crystals, are missing. With Pa, spin–orbit coupling could lower the edge by anything from almost nothing to about 1.2 eV, and no value from this spectrum is corrected for that. If p, d or f levels of Pa and I form a band edge, spin–orbit coupling mixes them, which can brighten a weak or forbidden transition, though not one that parity forbids. r²SCAN+rVV10 misplaces the f levels of Pa, so the transitions from or to them are unreliable.", "The order of its spins splits polarisations that the given structure makes alike, so the spread of the onsets is unsure, and the birefringence may owe something to that order.", "The remaining notes are on the crystal's structure and ground state.", "The crystal lies 24 meV per atom above another structure of this formula, one built by analogy with a form of K₂PaI₆, in space group P2_1/c.", "The ground state's moments on protactinium are the spins alone, without the orbital moments that spin–orbit coupling brings. The real moments on protactinium, and their order, may be quite different, or they may vanish.", "The spins lie 8.3 Å or more apart and hardly couple, so they would be paramagnetic at all but the lowest temperatures.", "The ground state's band edges weren't searched for again with spin–orbit coupling, so its gap with that may be too wide."]}, "run_times": {"this_property": ["HSE06 single point with band energies, 2 runs (18 atoms, 8 k-points, bands at 3 k-points, spin-polarised): 4.0 to 6.2 min each on 32 vCPUs (Intel Xeon).", "PBEsol+U single point, 2 runs (18 atoms, 4 k-points, spin-polarised): 9 to 24 s each on 4 vCPUs.", "PBEsol+U search for the lowest filling of the orbitals (18 atoms, 4 k-points, spin-polarised, light settings): 16 s on 4 vCPUs (Intel Xeon).", "r²SCAN+rVV10 single point with independent-particle optics, stopped by an error (18 atoms, 64 k-points, 158 empty bands, spin-polarised): 82 s on 16 vCPUs (Intel Xeon).", "r²SCAN+rVV10 single point with independent-particle optics, 2 runs (18 atoms, 64 k-points, spin-polarised): 1.7 min (1 k-point for the optics, 58 empty bands) and 50 min (158 empty bands, k·p interpolation between the k-points) on 16 vCPUs (Intel Xeon).", "Together these used 20 vCPU-hours."]}}